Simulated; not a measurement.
{"formula": "ZrRuSi", "space_group": "P-62m", "property": "phonon spectrum", "method": {"name": "harmonic phonons by finite displacements in r²SCAN", "program": "Our DFT code for the forces and phonopy 4.13 for the interpolation, with our own scripts for the force constants and sums", "known_error": "In our tests of r²SCAN, 11 of 136 crystals with a measured structure had an imaginary mode, and in 7 crystals whose lowest mode was at 20i to 73i cm⁻¹, VASP's lay within 9 cm⁻¹ of it."}, "notes": ["The force constants are from frozen waves at 6 distinct wavevectors, on a superlattice that is at least 13 Å across.", "The electrons are smeared by 0.15 eV, which weakens any anomaly that comes from the Fermi surface.", "The zone's boundary is listed only where a wave doubles the cell.", "In a metal an imaginary mode can depend on the functional: in our test on a compound without moments, one of about 70i cm⁻¹ in r²SCAN was a real 75 in PBEsol.", "The k-points can move a metal's low modes far: in our tests a denser mesh raised one by half in one metal, and made a large imaginary one real in another.", "The dispersion's lines are in the reciprocal axes of the conventional cell, and run from Γ up to the wave that doubles the primitive cell. A point with * is interpolated, which is least sure for the lowest branches, and can make a real mode imaginary.", "A negative frequency is an imaginary one.", "The remaining notes are on the crystal's structure and ground state.", "A real form can lie above another if it is made at high pressure or temperature. DFT can also misrank two forms, as r²SCAN puts rutile above anatase, and hcp Co above bcc."], "caution": "Some of these results are doubtful; see the notes after them.", "structure": {"cell": {"a": 6.681, "c": 3.694}, "sites": [["Zr", "3f", 0.4146, 0, 0], ["Ru", "3g", 0.7559, 0, 0.5], ["Si", "1a", 0, 0, 0], ["Si", "2d", "1/3", "2/3", 0.5]], "relaxed_in": "r²SCAN", "starting_structure": "a measured one from the Crystallography Open Database"}, "values": {"has_imaginary_modes": true, "most_imaginary_frequency_cm-1": -86, "most_imaginary_at": "L", "highest_frequency_cm-1": 403, "optical_frequencies_at_gamma_cm-1": [104, 133, 133, 148, 148, 166, 173, 174, 174, 177, 177, 213, 217, 217, 244, 330, 350, 350, 359, 359, 363, 376, 376, 385], "frequencies_at_zone_boundary_cm-1": {"L": [-86, -73, 65, 111, 137, 145, 148, 151, 155, 160, 167, 176, 188, 192, 196, 198, 203, 208, 347, 355, 358, 362, 373, 383, 384, 390, 402], "A": [-43, -43, 109, 117, 117, 137, 137, 147, 149, 151, 151, 163, 188, 194, 194, 213, 213, 237, 348, 348, 354, 354, 376, 381, 381, 396, 400], "M": [93, 96, 102, 112, 129, 142, 145, 146, 148, 156, 171, 171, 175, 191, 196, 202, 219, 247, 342, 343, 348, 350, 360, 366, 366, 371, 385]}, "dispersion_cm-1": {"(ζ, 0, 0)": {"ζ = 0": [0, 0, 0, 104, 133, 133, 148, 148, 166, 173, 174, 174, 177, 177, 213, 217, 217, 244, 330, 350, 350, 359, 359, 363, 375, 375, 385], "ζ = 1/4*": [56, 57, 91, 110, 125, 132, 143, 146, 163, 165, 172, 173, 178, 182, 207, 209, 220, 247, 335, 347, 349, 358, 359, 361, 372, 373, 385], "ζ = 1/2": [93, 96, 102, 112, 129, 142, 145, 146, 148, 156, 171, 171, 175, 191, 196, 202, 219, 247, 342, 343, 348, 350, 360, 366, 366, 371, 385]}, "(ζ, ζ, 0)": {"ζ = 0": [0, 0, 0, 104, 133, 133, 148, 148, 166, 173, 174, 174, 177, 177, 213, 217, 217, 244, 330, 350, 350, 359, 359, 363, 375, 375, 385], "ζ = 1/3*": [98, 105, 105, 111, 128, 128, 146, 146, 166, 166, 167, 179, 179, 182, 182, 211, 211, 245, 345, 345, 346, 346, 360, 367, 367, 368, 385], "ζ = 1/2": [93, 96, 102, 112, 129, 142, 145, 146, 148, 156, 171, 171, 175, 191, 196, 202, 219, 247, 342, 343, 348, 350, 360, 366, 366, 371, 385]}, "(0, 0, ζ)": {"ζ = 0": [0, 0, 0, 104, 133, 133, 148, 148, 166, 173, 174, 174, 177, 177, 213, 217, 217, 244, 330, 350, 350, 359, 359, 363, 375, 375, 385], "ζ = 1/4": [78, 78, 84, 101, 101, 145, 145, 148, 158, 158, 163, 166, 179, 179, 185, 218, 218, 228, 347, 347, 360, 360, 367, 372, 372, 373, 394], "ζ = 1/2": [-43, -43, 109, 117, 117, 137, 137, 147, 149, 151, 151, 163, 188, 194, 194, 213, 213, 237, 348, 348, 354, 354, 376, 381, 381, 396, 400]}}, "density_of_states": {"bin_width_cm-1": 25, "percent_of_modes": [0, 1, 3, 3, 7, 13, 13, 12, 9, 2, 0, 0, 0, 7, 17, 9, 1], "percent_imaginary": 2.8}, "mean_frequency_cm-1": null, "zero_point_energy_meV_per_atom": null, "vibrational_entropy_J_per_K_mol_atoms": null, "isochoric_heat_capacity_J_per_K_mol_atoms": null}, "ground_state": {"method": "r²SCAN", "program": "our DFT code", "energy_above_hull_meV_per_atom": 10, "magnetic_order": "none"}, "notes_on_the_results": {"notes": ["The imaginary modes weren't calculated again with more k-points, although too few can make one where the bands are steep.", "There are imaginary modes at 2 of the 6 wavevectors that were calculated. The lowest calculated mode is 86i cm⁻¹ at L. It has 65% of its kinetic energy on Ru, 19% on Zr and 16% on Si. Si moves furthest. So the crystal, as calculated, would distort at 0 K, unless zero-point motion prevents it. Heat can make such a structure stable, which harmonic phonons can't show.", "The sums over the modes don't count as values, since they need every mode to be real. With every imaginary mode, which is 2.8% of all, taken as a real one of the same size, the sums over the zone give a mean frequency of 223 cm⁻¹, a zero-point energy of 41.5 meV per atom, and at 298 K an entropy of 28.0 and a heat capacity of 22.3 J/(K·mol of atoms). The lowest gap in the spectrum runs from 247 to 330 cm⁻¹.", "The remaining notes are on the crystal's structure and ground state.", "The crystal lies 10 meV per atom above another structure of this formula, one built by analogy with a form of HfRuSi, in space group Ima2."]}, "run_times": {"this_property": ["Our DFT code, r²SCAN single point (9 atoms, 1,024 k-points): 37 s on 4 vCPUs (Intel Xeon).", "Our DFT code, r²SCAN single point, 39 runs: from 34 s (9 atoms, 1,024 k-points) to 3.1 min (36 atoms, 256 k-points) on 16 vCPUs, summing to 59 min.", "phonopy, phonon spectrum and thermal properties from given force constants (9 atoms): 1 s on 4 vCPUs (AMD EPYC).", "phonopy, phonon density of states from given force constants (9 atoms): 1 s on 4 vCPUs (AMD EPYC).", "phonopy, phonon dispersion from given force constants (9 atoms): 1 s on 4 vCPUs (AMD EPYC).", "Together these used 16 vCPU-hours."]}}